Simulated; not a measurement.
{"formula": "Ce3FeAlS7", "space_group": "P6_3", "property": "Bader charges", "method": {"name": "r²SCAN, with Bader's analysis of the density", "program": "our DFT code", "known_error": "In our tests on over 100 crystals, our DFT code's and VASP's mean charges of an element differed by 0.01 e in the median, and by about 0.3 e at most, in perchlorates, where our DFT code's match a calculation with all the electrons."}, "notes": ["Sites are numbered by element in the order of the structure's list, and are given only where an element's atoms differ by 0.05 e or more.", "A Bader charge is not an oxidation state: in a salt it's usually smaller, and in an alloy it also counts how the atoms share the space.", "Our own script averages the atoms' charges, and gives any maximum of the density on a bond between two like atoms of a non-metal or metalloid to those atoms.", "The remaining notes are on the crystal's structure and ground state.", "r²SCAN leaves the 4f electron of trivalent Ce at the Fermi level, which can make an insulator a metal. A partly filled 4f shell has several states in r²SCAN, and a calculation can end in one that is up to 0.1 eV per atom above the lowest.", "Beside the open 4f shell of trivalent Ce, Eu or Yb, the gap in r²SCAN usually opens at the 4f levels, and was 4 to 8 times too narrow in our tests on five oxides.", "r²SCAN can choose the wrong magnetic order, or give one to a crystal that really has none."], "caution": "The crystal's structure or ground state is in some doubt; see the notes after the results.", "structure": {"cell": {"a": 10.041, "c": 6.113}, "sites": [["Ce", "6c", 0.1444, 0.3741, 0], ["Fe", "2a", 0, 0, 0.3035], ["Al", "2b", "1/3", "2/3", 0.422], ["S", "2b", "1/3", "2/3", 0.7856], ["S", "6c", 0.0913, 0.2307, 0.5613], ["S", "6c", 0.0983, 0.5778, 0.2759]], "relaxed_in": "r²SCAN", "starting_structure": "a calculated one from the Materials Project"}, "values": {"mean_charges_e": {"Ce": 1.92, "Fe": 1.06, "Al": 2.35, "S": -1.31}, "charges_of_unlike_sites_e": {"S1": -1.4, "S2": -1.21, "S3": -1.38}, "mean_basin_volumes_Å3": {"Ce": 19.9, "Fe": 10.8, "Al": 4.9, "S": 27.3}}, "ground_state": {"method": "r²SCAN", "program": "our DFT code", "energy_above_hull_meV_per_atom": 0, "magnetic_order": "ferrimagnetic"}, "notes_on_the_results": {"notes": ["The remaining notes are on the crystal's structure and ground state.", "One compound that might be among its lowest competing phases, Ce₆Al₃S₁₄ (from Alexandria, space group P3, with 23 atoms in its primitive cell), went uncalculated, so the energy above the hull may be too low.", "Its opposed Ce and Fe moments are equal, as in an antiferromagnet, and it counts as ferrimagnetic only because the cell that was calculated lacks the symmetry that relates their sites in the structure that is given.", "In its magnetic order, a distortion strains the crystal by up to 0.6% and shifts atoms by up to 0.05 Å, which is averaged out in the structure that is given."]}, "run_times": {"this_property": ["Our DFT code, r²SCAN single point with Bader charges, with its SCF unconverged (24 atoms, 80 k-points, spin-polarised): 17 min on 16 vCPUs (AMD EPYC).", "Our DFT code, r²SCAN single point with Bader charges (24 atoms, 80 k-points, spin-polarised): 65 min on 16 vCPUs (AMD EPYC).", "Together these used 22 vCPU-hours."]}}